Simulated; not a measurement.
{"formula": "Ca2CuBe2P3", "space_group": "P6_3/mmc", "property": "relaxed structure and formation energy", "method": {"name": "r²SCAN", "program": "dft", "known_error": "On compounds other than oxides and halides in our tests, it missed measured formation enthalpies by 0.06 eV per atom and volumes by 1.6% on average. Its competing phases and elements may have used any of our builds. Put on one zero, their energies agreed within 0.13 meV per atom in nine of ten, but about one magnetic run in fifty ended in another state."}, "notes": ["A learned potential took the relaxation's first steps, and DFT finished it. No distortion of lower symmetry was looked for, except any that an order of spins or orbitals brings, so the crystal may be unstable against one.", "The hull is built from a list of measured and predicted phases of these elements, in the same method. Most of those were relaxed by a learned potential and then loosely by DFT, which in a few left the potential's cell as it was.", "In our tests the cohesive energies of 22 transition metals missed by 0.4 eV per atom on average, and a compound carries its elements' errors in proportion.", "A label such as P1 counts that element's sites, in the structure's order.", "Our list of phases has no other structure of this formula, so none was compared."], "caution": "Some of these results are doubtful; see the notes after them.", "values": {"formation_energy_eV_per_atom": -0.886, "energy_above_hull_meV_per_atom": 25, "cohesive_energy_eV_per_atom": 4.11, "band_gap_eV": 0.0, "states_at_fermi_level_per_eV_per_atom": 0.05, "unenhanced_sommerfeld_coefficient_mJ_per_K2_per_mol_of_atoms": 0.11, "density_g_per_cm3": 3.1, "volume_Å3_per_atom": 17.08, "magnetic_order": "none", "dimensions_of_bonding": 3, "is_polar": false, "nearest_neighbours_Å": {"Be–P": 2.22, "Cu–P": 2.23, "Ca–P": 2.89}, "neighbours": {"Ca": "6 P (3 at 2.89 and 3 at 3.01 Å) and 3 Cu at 3.01 Å [CaP₆ octahedron, angles 80 to 98°]", "Cu": "3 P at 2.23 Å [CuP₃ trigonal plane]", "Be": "4 P (1 at 2.22 and 3 at 2.32 Å) [BeP₄ tetrahedron, angles 105 to 113°]", "P1": "3 Cu at 2.23 Å and 6 Ca at 3.01 Å", "P2": "4 Be (1 at 2.22 and 3 at 2.32 Å) and 3 Ca at 2.89 Å"}, "shortest_distances_of_other_pairs_Å": {"Be–Be": 2.75, "Ca–Be": 3.31, "Ca–Ca": 3.87, "Cu–Cu": 3.87}, "lowest_mixture_of_other_formulas": [{"formula": "CaBe2P2", "space_group": "P-3m1", "share_of_atoms": 0.625, "formation_energy_eV_per_atom": -0.86, "structure_is_from": "the Materials Project"}, {"formula": "CaCuP", "space_group": "P6_3/mmc", "share_of_atoms": 0.375, "formation_energy_eV_per_atom": -0.997, "structure_is_from": "the Materials Project"}], "energy_above_that_mixture_meV_per_atom": 25}, "structure": {"cell": {"a": 3.869, "c": 21.077}, "sites": [["Ca", "4e", 0, 0, 0.1543], ["Cu", "2c", "1/3", "2/3", 0.25], ["Be", "4f", "1/3", "2/3", 0.5381], ["P", "2d", "1/3", "2/3", 0.75], ["P", "4f", "1/3", "2/3", 0.067]], "relaxed_in": "r²SCAN", "before_relaxation": {"source": "a calculated one, made by putting other elements into a structure from the Materials Project or the Crystallography Open Database and relaxing it with the learned potential PET-OMat", "space_group": "P6_3/mmc", "cell": {"a": 3.875, "c": 21.185}, "sites": [["Ca", "4e", 0, 0, 0.1531], ["Cu", "2c", "1/3", "2/3", 0.25], ["Be", "4f", "1/3", "2/3", 0.5386], ["P", "2d", "1/3", "2/3", 0.75], ["P", "4f", "1/3", "2/3", 0.0664]]}}, "notes_on_the_results": {"notes": ["The states at the Fermi level are averaged over about 0.1 eV. Its bands overlap so little that this average may be what gives it most of them, so they and the Sommerfeld coefficient are only rough.", "Through its 6 P, Ca shares a face with 1 Ca, edges with 6 Ca, 3 Cu and 3 Be, and corners with 6 Ca (Ca–P–Ca 136°), 3 Cu and 6 Be. Through its 3 P, Cu shares edges with 6 Ca, and corners with 6 Ca and 6 Cu (Cu–P–Cu 120°). Through its 4 P, Be shares edges with 3 Ca and 3 Be, and corners with 6 Ca and 6 Be (Be–P–Be 113°).", "The formation energy is relative to fcc Ca, fcc Cu, hcp Be and black P (measured enthalpies usually start from red P or else from white P, which lies higher).", "No moments survive from a start with parallel spins.", "It has no gap, as the valence and conduction bands overlap, by at least 0.03 eV.", "Its bands, in r²SCAN, touch or overlap only slightly, and that functional can close a real gap."]}, "run_times": {"relaxation_and_ground_state": ["The learned potential PET-MAD, first guess at the structure, which DFT may not use (16 atoms): 15 s on 4 vCPUs (Intel Xeon).", "r²SCAN single point, 4 runs (16 atoms): from 12 s (162 k-points, light settings) to 33 s (507 k-points) on 4 vCPUs (Intel Xeon), summing to 90 s.", "r²SCAN relaxation (16 atoms, 200 k-points, 5 steps): 12 s on 16 vCPUs (Intel Xeon).", "r²SCAN single point with band energies, 2 runs (16 atoms, 200 k-points): 15 s (bands at 114 k-points) and 19 s (bands at 228 k-points) on 16 vCPUs (Intel Xeon).", "r²SCAN single point with band energies (16 atoms, 200 k-points, bands at 8 k-points): 28 s on 4 vCPUs (Intel Xeon).", "Together these used 21 vCPU-minutes."]}}